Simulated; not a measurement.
{"formula": "HfZrO4", "space_group": "P-4m2", "property": "point defect", "of": {"defect": "F on O's site", "site": ["O", "2g", 0, 0.5, 0.1951]}, "method": {"name": "HSE06 supercell at one k-point, with the atoms held where r²SCAN left them after a search in PBEsol, and corrected for its size", "program": "VASP 6.6.1, with our DFT code for the band gap and the permittivities, and pydefect 0.10.1 for the correction", "known_error": "Twenty donors' levels were 0.13 eV from measured ones on average, but the eight deeper than 0.1 eV were 0.3 off and the worst 1.2."}, "notes": ["Charges from +1 to −1 were calculated, in a supercell of 60 atoms whose images lie 9.6 Å apart. There, at one mean-value k-point, away from Γ, VASP relaxed nine defect structures with PBEsol, and then, with r²SCAN, the best at each charge that the defect held. A relaxation stops, often at its first step in the second functional, once it is predicted to gain under 4 meV more in the first or 8 meV in the second, and that gain is counted. One that runs out of steps may have up to 50 meV left. The size correction (after Kumagai and Oba) uses a static permittivity of 17 to 104 by axis. Of two sites it is on the one that is lowest at a charge of +1, by 0.03 eV in PBEsol. Its other charges were started only there, and on another site its levels may differ.", "VASP then ran HSE06 on four of the defect's structures and on the perfect cell, with the atoms held. Those are the states that were stable in r²SCAN or might become so, and the hybrid hasn't tested any other charge. The valence-band top is the perfect cell's highest level, moved by r²SCAN's step from its k-point to the true top, and the gap of 6.0 eV is HSE06's by our DFT code. These values leave out spin–orbit coupling, which hardly changes the ground state's gap.", "Only the nearest neighbours are listed, so longer bonds may be left out.", "The remaining notes are on the crystal's structure and ground state.", "The gap in r²SCAN is typically 20 to 30% too narrow, by our tests."], "caution": "Some of these results are doubtful; see the notes after them.", "values": {"host_band_gap_eV": 5.96, "stable_charges": null, "transition_levels": [{"charges": "+1/-1", "above_valence_band_eV": null, "below_conduction_band_eV": null}]}, "structure": {"cell": {"a": 3.589, "c": 5.215}, "sites": [["Hf", "1a", 0, 0, 0], ["Zr", "1c", 0.5, 0.5, 0.5], ["O", "2g", 0, 0.5, 0.1951], ["O", "2g", 0, 0.5, 0.6979]], "relaxed_in": "r²SCAN", "starting_structure": "an ordered model of a disordered alloy, made by putting other elements into a structure from the Materials Project or the Crystallography Open Database and relaxing it with the learned potential PET-OMat"}, "ground_state": {"method": "r²SCAN", "program": "our DFT code", "energy_above_hull_meV_per_atom": 38, "magnetic_order": "none"}, "notes_on_the_results": {"notes": ["The study in r²SCAN has these doubts. At a charge of −1, but for the move of the conduction-band bottom to HSE06's, electrons are bound hardly more deeply than in the perfect crystal, if at all, and may lie on the host. So that charge isn't counted. Whether a charge more negative than +1 is stable isn't known, since that turns on an energy that this method can't give. The hybrid ran only on its structures, so a level beside a charge of −1 isn't settled here either.", "As the Fermi level rises through the gap, the defect's charge seems to go from +1 to −1. (+1/−1) isn't settled, and came out 5.31 eV above the valence-band top and 0.65 eV below the conduction-band bottom. It takes more than one electron at once (negative U), and there the charge 0 lies 0.27 eV higher.", "Counting from the valence-band top, the study from r²SCAN's energies, in the same gap, has (+1/−1) at 5.24 eV. Not all of that study's levels are settled.", "At a charge of +1, it has 2 Hf at 2.16 Å, 5 O at 2.47 to 2.54 Å and 2 Zr at 2.59 Å, where O had 2 Hf at 2.06 Å, 2 Zr at 2.40 Å and 5 O at 2.60 Å. At a charge of −1, it has 2 Hf at 2.16 Å, 5 O at 2.47 to 2.55 Å and 2 Zr at 2.58 Å, where O had 2 Hf at 2.06 Å, 2 Zr at 2.40 Å and 5 O at 2.60 Å.", "At a charge of −1 the extra electrons spread widely from each of the search's usual starting structures that settled in PBEsol, whose conduction band lies too low. So three distorted starting structures were relaxed again at a k-point where that band lies 0.28 eV higher. The lowest structure that kept those electrons localised was relaxed in r²SCAN at the usual k-point, and kept them there too.", "HSE06 often makes so wide a gap too narrow, by a few tenths of an eV or, in the widest, by over 2 eV, so levels may lie further from one edge or both than is given, and one just inside the true gap may be missed."]}, "run_times": {"this_property": ["Our DFT code, r²SCAN single point (6 atoms, 150 k-points): 4 s on 4 vCPUs (AMD EPYC).", "Our DFT code, HSE06 single point with band energies (6 atoms, 72 k-points, bands at 2 k-points): 11 s on 16 vCPUs (AMD EPYC).", "Our DFT code, r²SCAN single point with band energies (6 atoms, 256 k-points, bands at 4 k-points): 5 s on 4 vCPUs (AMD EPYC).", "Our DFT code, r²SCAN DFPT Γ-point phonons, permittivity and Born charges with their ground state (6 atoms, 150 k-points, further k-points of its own for the field's response): 18 s on 4 vCPUs (AMD EPYC).", "pydefect, finite-size charge corrections, 15 runs: 2 to 3 s each on 4 vCPUs, summing to 33 s.", "Its runs, timed or not, include those on the perfect crystal, and the semilocal search for the defect's structures."]}}